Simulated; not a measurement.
{"conductor": "Pd2Al3 (D513)", "space_group": "P-3m1 (164)", "shape": "a free-standing wire along [2-1-10]", "atoms_in_the_bare_cut's_repeat": "Al3Pd2", "nominal_diameter_nm_at_r²SCAN's_lattice": 0.49, "series": ["The wires of Pd2Al3 (D513) along [2-1-10]"], "about": "The ballistic conductance counts the channels that are open along the current, with the atoms at rest. It's the most that this perfect periodic structure could pass, with ideal contacts, and isn't a resistivity: a real line conducts far less once it's longer than a mean free path, and roughness can scatter its surface's states most.", "method": "Plane-wave PAW DFT in VASP, in r²SCAN, PBEsol, RPBE and PBEsol+SOC, at 450 eV, with the datasets Al and Pd, about 11 Å of vacuum and no dipole correction. The structure is r²SCAN's, and in PBEsol and RPBE it's scaled evenly to that method's own bulk volume, without being relaxed again. PBEsol+SOC adds spin–orbit coupling to PBEsol's converged potential, without further self-consistency. The self-consistent run, which gives the work function, has a Gaussian smearing of 0.06 eV, and k-points that span 60 Å or more. In its fixed potential we took the bands and their slopes at 71 k-points in r²SCAN, on a mesh that is 9 times as fine near the Fermi level. Our own script then continued each level linearly across its cell of that mesh, found the chemical potential at 300 K, and averaged the number of open channels over the electrons' energies. The bulk's values are calculated likewise, along the same direction. The nominal diameter and cross-section are those of a cylinder that holds the conductor's atoms at the bulk's mean volume for an atom. The excess energy is at 0 K, over as much of the bulk crystal as its atoms make. 1 fΩ m² is 10⁻¹⁵ Ω m², and one quantum is 77.5 µS.", "structure_found_by": "Of the round cuts of about this diameter through the crystal, we took the one that breaks the fewest bonds for its girth and keeps near the formula, by a count of bonds and not by DFT. It keeps r²SCAN's bulk lattice along its axis, in the shortest repeat. PBEsol relaxed all its atoms, both as cut and from a shaken start with no symmetry. The shaken one ended no lower, to within 4 meV, so r²SCAN then relaxed the other. Longer repeats and other packings weren't searched, so it needn't be the lowest form, and a real wire might reconstruct or break up. r²SCAN's relaxation has 0.1 eV of smearing, and k-points that span 80 Å or more. With those it also tried a start with parallel moments and one with mixed signs. No moment of 0.1 μB stayed that lowers the cell by 3 meV, so the final runs start with no spin. r²SCAN was also searched again with its final run's settings, from parallel and mixed moments, and the lowest settled state is taken if it's over 3 meV lower, in that method alone and with no further relaxation.", "tests": "Our sums gave free electrons' exact conductance within 1% in one, two and three dimensions, but they can miscount at a node or a small gap, usually upwards, unless the mesh there is very fine. Several metals' bulk conductances are within about 1% of those that a second code, our DFT code, gave by another method, and CoSi's and CuAl2's within 3%. A finer mesh moved most tested bulks' by at most about 1%. In six wires, of Cu, Ru, Mo, NiAl, CoSi and NbAs, a cutoff of 600 eV, 5 Å more vacuum or denser k-points in the self-consistent run moved r²SCAN's conductance by at most 1.3%, its excess energy by 0.2% and its work function by 0.09 eV (2%). Two other settings matter more. ", "lab_check": "The conductance hasn't been checked against measurements. The work functions missed our check, on 24 clean faces of ten elements, in films of 1.5 nm or more, against Derry, Kern and Worth's recommended values (as arXiv:1902.07811 quotes them). On average r²SCAN's were 0.28 eV (5.9%) off, PBEsol's 0.20 eV (4.2%) and RPBE's 0.41 eV (8.7%), mostly too low, where our mark was 5%. Their changes between faces were 38 to 43% off, against a mark of 35%, though about 89% had the right sign.", "doubts": ["Some of these results are doubtful; see the notes after them."], "results": {"r²SCAN": {"ballistic_conductance_along": {"[2-1-10]": {"in_quanta_of_2e2_over_h": 3.0, "per_area_of_the_cross_section_per_fOhm_m2": 1.23, "the_bulk's_per_fOhm_m2": 0.538, "over_the_bulk's": 2.29, "quanta_with_the_chemical_potential_shifted_by_eV": {"-0.2": 2.94, "-0.1": 3.0, "+0.1": 3.0, "+0.2": 2.92}, "conductivity_over_the_bulk's_if_all_states_had_one_lifetime": 2.51}}, "density_of_states_at_the_chemical_potential_per_eV_and_atom_of_the_conductor": 0.334, "the_bulk's_density_of_states": 0.22, "work_function_eV": 3.96, "excess_energy_eV_per_atom": 1.413, "excess_energy_per_nominal_surface_J_m2": 1.74}, "PBEsol": {"lengths_scaled_by": 0.9976, "ballistic_conductance_along": {"[2-1-10]": {"in_quanta_of_2e2_over_h": 3.0, "per_area_of_the_cross_section_per_fOhm_m2": 1.24, "the_bulk's_per_fOhm_m2": 0.558, "over_the_bulk's": 2.22, "quanta_with_the_chemical_potential_shifted_by_eV": {"-0.2": 2.94, "-0.1": 3.0, "+0.1": 2.99, "+0.2": 2.91}, "conductivity_over_the_bulk's_if_all_states_had_one_lifetime": 2.43}}, "density_of_states_at_the_chemical_potential_per_eV_and_atom_of_the_conductor": 0.354, "the_bulk's_density_of_states": 0.239, "work_function_eV": 3.93, "excess_energy_eV_per_atom": 1.434, "excess_energy_per_nominal_surface_J_m2": 1.78}, "RPBE": {"lengths_scaled_by": 1.014, "ballistic_conductance_along": {"[2-1-10]": {"in_quanta_of_2e2_over_h": 3.0, "per_area_of_the_cross_section_per_fOhm_m2": 1.2, "the_bulk's_per_fOhm_m2": 0.546, "over_the_bulk's": 2.2, "quanta_with_the_chemical_potential_shifted_by_eV": {"-0.2": 2.95, "-0.1": 3.0, "+0.1": 2.99, "+0.2": 2.79}, "conductivity_over_the_bulk's_if_all_states_had_one_lifetime": 2.35}}, "density_of_states_at_the_chemical_potential_per_eV_and_atom_of_the_conductor": 0.374, "the_bulk's_density_of_states": 0.251, "work_function_eV": 3.84, "excess_energy_eV_per_atom": 1.152, "excess_energy_per_nominal_surface_J_m2": 1.38}, "PBEsol+SOC": {"lengths_scaled_by": 0.9976, "ballistic_conductance_along": {"[2-1-10]": {"in_quanta_of_2e2_over_h": 3.0, "per_area_of_the_cross_section_per_fOhm_m2": 1.24, "the_bulk's_per_fOhm_m2": 0.555, "over_the_bulk's": 2.23, "quanta_with_the_chemical_potential_shifted_by_eV": {"-0.2": 2.94, "-0.1": 3.0, "+0.1": 2.99, "+0.2": 2.91}, "conductivity_over_the_bulk's_if_all_states_had_one_lifetime": 2.45}}, "density_of_states_at_the_chemical_potential_per_eV_and_atom_of_the_conductor": 0.355, "the_bulk's_density_of_states": 0.239}}, "agreement_on_the_conductance_per_area": {"[2-1-10]": {"range_across_methods_as_percent_of_their_mean": 3, "it_is": "above the bulk's in every method"}}, "inside_the_wire": {"about": "In r²SCAN. The shares of the conductance along [2-1-10] weigh each state by its projections on the atoms' spheres, which favour d orbitals.", "a_bond_joins_atoms_of_the_ideal_cut_within_A": 3.08, "percent_of_the_bulk's_bonds_lost": 50, "mean_change_in_a_bond's_length_percent": -1.9, "widest_distance_across_between_nuclei_A": 3.6, "percent_of_atoms_that_lost_a_bond": 100, "percent_of_the_conductance_on_those": 100}, "structure_in_r²SCAN": {"repeat_A": [[4.2184, 0.0, 0.0]], "currents'_directions": {"[2-1-10]": [1.0, 0.0, 0.0]}, "atoms_A": [["Pd", 2.109, 3.588, 5.789], ["Al", 0.0, 2.265, 6.077], ["Pd", 0.0, 4.298, 7.453], ["Al", 0.0, 4.584, 4.922], ["Al", 2.109, 4.14, 8.452]]}, "notes_on_the_results": {"doubts": ["An atom moved by 0.6 Å from the ideal cut, so this has partly rebuilt itself, and may no longer have the named faces or the crystal's packing."]}, "run_times": ["r²SCAN relaxation of a bulk crystal, in VASP, 2 runs (5 atoms): 88 to 93 s each on 16 vCPUs (AMD EPYC, Intel Xeon).", "r²SCAN bands of a bulk crystal, in VASP (5 atoms): 320 s on 32 vCPUs (AMD EPYC).", "PBEsol relaxation of a bulk crystal, in VASP, 2 runs (5 atoms): 19 to 89 s each on 16 vCPUs (AMD EPYC).", "PBEsol bands of a bulk crystal, in VASP (5 atoms): 315 s on 32 vCPUs (Intel Xeon).", "RPBE relaxation of a bulk crystal, in VASP, 2 runs (5 atoms): 21 to 83 s each on 16 vCPUs (AMD EPYC).", "RPBE bands of a bulk crystal, in VASP (5 atoms): 164 s on 32 vCPUs (AMD EPYC).", "PBEsol bands with spin–orbit coupling of a bulk crystal, in VASP (5 atoms): 662 s on 32 vCPUs (AMD EPYC).", "PBEsol relaxation of a wire, in VASP, 2 runs (5 atoms): 98 to 138 s each on 16 vCPUs (AMD EPYC, Intel Xeon).", "r²SCAN relaxation of a wire, in VASP (5 atoms): 101 s on 16 vCPUs (AMD EPYC).", "r²SCAN single point of a wire, in VASP, 4 runs (5 atoms): 92 to 197 s each on 16 vCPUs (AMD EPYC).", "r²SCAN bands of a wire, in VASP (5 atoms): 312 s on 16 vCPUs (Intel Xeon).", "r²SCAN single point of a bulk crystal, in VASP (5 atoms): 387 s on 16 vCPUs (AMD EPYC).", "PBEsol bands of a wire, in VASP (5 atoms): 124 s on 16 vCPUs (AMD EPYC).", "PBEsol single point of a bulk crystal, in VASP (5 atoms): 219 s on 16 vCPUs (AMD EPYC).", "RPBE bands of a wire, in VASP (5 atoms): 218 s on 16 vCPUs (AMD EPYC).", "RPBE single point of a bulk crystal, in VASP (5 atoms): 138 s on 16 vCPUs (Intel Xeon).", "PBEsol bands with spin–orbit coupling of a wire, in VASP (5 atoms): 497 s on 16 vCPUs (AMD EPYC)."]}